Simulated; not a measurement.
{"formula": "CaFeF4", "space_group": "I4/mcm", "property": "band gap and magnetic moments under pressure", "method": {"name": "r²SCAN+U (U = 2.5 eV on Fe), from cells of slightly less and more volume with the shape and atoms relaxed, at 0 K", "program": "dft", "known_error": "In our tests of r²SCAN on nine mostly stiff crystals without moments, the gap's dE/d ln V was on average 1.0 eV from the measured one and its dE/dP 7 meV per GPa, though a soft crystal's error per GPa can be many times that, and those tests say nothing of a magnet's slopes."}, "notes": ["The remaining notes are on the crystal's structure and ground state.", "In our tests on five chlorides and bromides, the gap in r²SCAN with a U was up to 1.5 eV too narrow. We have tested no fluoride, whose gap may be several eV too narrow.", "r²SCAN+U can choose the wrong magnetic order, or give one to a crystal that really has none."], "caution": "Some of these results are doubtful; see the notes after them.", "structure": {"cell": {"a": 5.338, "c": 10.679}, "sites": [["Ca", "4a", 0, 0, 0.25], ["Fe", "4d", 0, 0.5, 0], ["F", "16l", 0.1996, 0.6996, 0.1265]], "relaxed_in": "r²SCAN+U (U = 2.5 eV on Fe)", "starting_structure": "a calculated one from the Alexandria database"}, "values": {"gap_slope_with_pressure_meV_per_GPa": 19.6, "gap_slope_with_log_volume_eV": -1.51, "least_direct_gap_slope_with_log_volume_eV": -1.62, "log_moment_slope_with_log_volume": 0.06, "hydrostatic_bulk_modulus_GPa": 76.9}, "ground_state": {"method": "r²SCAN+U", "program": "dft", "energy_above_hull_meV_per_atom": 46, "band_gap_eV": 3.31, "magnetic_order": "antiferromagnetic"}, "notes_on_the_results": {"notes": ["With 2% less and more volume (steps of 0.02 in ln V), and the shape and atoms relaxed, in the same magnetic order, the pressure changes by +1.61 and −1.47 GPa, which is a bulk modulus of 76.9 GPa. Each 1% of volume changes a by 0.37% and c by 0.26%.", "The r²SCAN+U gap changes by +27 meV when squeezed and by −33 meV when stretched, so dE/d ln V is −1.51 eV and dE/dP is 19.6 meV per GPa.", "The least direct gap changes by +30 meV when squeezed and by −35 meV when stretched, so its dE/d ln V is −1.62 eV and its dE/dP is 21.1 meV per GPa.", "The integral of the spin density's size, which is 0.66 μB per atom, changes by −0.12% when squeezed and by +0.12% when stretched, so d ln m/d ln V is 0.06.", "A small strain leads to a lower energy, so the structure may be unstable, and these results are for it with its symmetry kept.", "The remaining notes are on the crystal's structure and ground state.", "Learned potentials relaxed some other structures of this formula and put them higher, and DFT didn't calculate them, so one may still be lower."]}, "run_times": {"this_property": ["r²SCAN+U relaxation in a fixed cell, 5 runs (12 atoms, 245 k-points, spin-polarised): from 9 s (1 step) to 24 s (4 steps) on 16 vCPUs (Intel Xeon), summing to 89 s.", "r²SCAN+U single point with band energies, 3 runs (12 atoms, 245 k-points, bands at 58 k-points, spin-polarised): 9 to 17 s each on 16 vCPUs, summing to 35 s.", "Together these used 33 vCPU-minutes."]}}